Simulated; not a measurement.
{"formula": "Gd2Ir3Ge5", "space_group": "Ibam", "property": "magnetic ground state among collinear orders", "method": {"name": "r²SCAN", "program": "dft", "known_error": "On compounds whose moments are Gd's in our tests, it told rightly whether a magnet has a net moment or is an antiferromagnet in 74 of 88, and gave a net moment to 14 of the 68 antiferromagnets. Its competing phases and elements may have used any of our builds. Put on one zero, their energies agreed within 0.13 meV per atom in nine of ten, but about one magnetic run in fifty ended in another state."}, "notes": ["The moments are spins alone, and a site's is that within a sphere whose radius is about 0.4 of its atom's shortest bond.", "The values with spin–orbit coupling rest on a further run, with no atom moved and the spins started along c. All the others leave it out.", "r²SCAN can choose the wrong magnetic order in a metal."], "caution": "Some of these results are doubtful; see the notes after them.", "structure": {"cell": {"a": 10.201, "b": 11.777, "c": 6.02}, "sites": [["Gd", "8j", 0.2264, 0.3665, 0], ["Ir", "4a", 0, 0, 0.25], ["Ir", "8j", 0.1112, 0.6419, 0], ["Ge", "4b", 0.5, 0, 0.25], ["Ge", "8g", 0, 0.2241, 0.25], ["Ge", "8j", 0.1608, 0.0989, 0]], "relaxed_in": "r²SCAN", "starting_structure": "a calculated one from the Open Quantum Materials Database"}, "values": {"magnetic_order": "antiferromagnetic", "kind_of_order_is_decided_in_this_method": false, "net_moment_μB_per_formula_unit": 0.0, "site_moments_μB": {"Gd": [7.05, -7.05]}, "with_spin_orbit": {"sizes_of_spin_moments_μB": {"Gd": 7.03}}, "without_it_on_the_same_k_points": {"sizes_of_spin_moments_μB": {"Gd": 7.05}}, "list_of_orders": [{"order": "the ground state's order (spins opposed in all of the Gd–Gd pairs at 4.10 Å, all at 4.35 Å and none at 5.51 Å)", "energy_meV_per_magnetic_atom": -5.0}, {"order": "spins opposed in half of the Gd–Gd pairs at 4.10 Å, half at 4.35 Å and half at 5.51 Å", "energy_meV_per_magnetic_atom": -4.7}, {"order": "spins opposed in none of the Gd–Gd pairs at 4.10 Å, all at 4.35 Å and none at 5.51 Å", "energy_meV_per_magnetic_atom": -4.6}, {"order": "spins opposed in all of the Gd–Gd pairs at 4.10 Å, none at 4.35 Å and all at 5.51 Å", "energy_meV_per_magnetic_atom": -4.2}, {"order": "parallel spins", "energy_meV_per_magnetic_atom": 0}]}, "ground_state": {"method": "r²SCAN", "program": "dft", "energy_above_hull_meV_per_atom": 0}, "notes_on_the_results": {"notes": ["By their coarse meshes of k-points, the list's energies can be several meV off.", "The magnetic order is undecided, since the lowest states are too close to rank with confidence. One of them has a net moment of 7.1 μB per formula unit, and the values are for another. Spins are opposed in all of the Gd–Gd pairs at 4.10 Å and in all at 4.35 Å. The spins form alternating (010) layers, 2.7 to 3.1 Å apart.", "This is the lowest state found from ten collinear starts. The list's distances and energies, per Gd, are from rougher runs with fewer k-points, on the structure relaxed from parallel spins. With the full k-points, and relaxed only where that promised a gain, this state lies 5.0 meV per Gd below parallel spins. Relaxing this order promised next to no gain, so its structure is the one to which the parallel start relaxed. The list leaves out further states, from −3.3 up."]}}